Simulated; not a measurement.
{"formula": "Cu2ZnB2O6", "space_group": "P2_1/c", "property": "refractive index and optical absorption", "method": {"name": "r²SCAN by independent particles, moved to HSE06's gap, without excitons, local fields, phonons or spin–orbit coupling", "program": "dft", "known_error": "We have no test on magnets, and in our tests on 54 other crystals with direct gaps over 1.2 eV, it missed the refractive index measured below the gap by 3% on average."}, "notes": ["The onsets share the error of HSE06's gap. In our tests on nine magnetic oxides of copper, HSE06's gap was always wider than the measured one, by 1.4 eV on average.", "Coordinates of k are in the reciprocal axes of the conventional cell.", "The remaining notes are on the crystal's structure and ground state.", "r²SCAN can choose the wrong magnetic order, or give one to a crystal that really has none."], "caution": "Some of these results are doubtful; see the notes after them.", "values": {"refractive_index_at_long_wavelengths": 1.83, "electronic_permittivity": 3.35, "refractive_index_at_589_nm": 1.87, "refractive_index_at_589_nm_by_polarisation": {"at 28° from a": 1.69, "at 34° from c": 1.93, "along b": 1.97}, "birefringence_at_long_wavelengths": 0.244, "birefringence_at_589_nm": 0.275, "abbe_number": 29, "onset_of_direct_absorption_at_1_per_μm_eV": 4.05, "onset_above_band_gap_eV": 0.07, "onset_of_direct_absorption_at_10_per_μm_eV": 4.11, "direct_absorption_at_589_nm_per_μm": 0, "efficiency_of_an_ideal_solar_cell_0.5_μm_thick_by_direct_absorption_percent": 0.0}, "structure": {"cell": {"a": 3.284, "b": 14.832, "c": 9.229, "beta": 96}, "sites": [["Cu", "4e", 0.1531, 0.2393, 0.1243], ["Cu", "4e", 0.1958, 0.0437, 0.6367], ["Zn", "4e", 0.2725, 0.6387, 0.6353], ["B", "4e", 0.3141, 0.6521, 0.0958], ["B", "4e", 0.3382, 0.079, 0.166], ["O", "4e", 0.1367, 0.1156, 0.0443], ["O", "4e", 0.1733, 0.573, 0.037], ["O", "4e", 0.1919, 0.1561, 0.7376], ["O", "4e", 0.2684, 0.7336, 0.0305], ["O", "4e", 0.4026, 0.507, 0.704], ["O", "4e", 0.4764, 0.1512, 0.2632]], "relaxed_in": "r²SCAN", "starting_structure": "a calculated one from the Materials Cloud three-dimensional crystals database, as copied in the data set Massive Atomic Diversity"}, "ground_state": {"method": "r²SCAN", "program": "dft", "energy_above_hull_meV_per_atom": 56, "magnetic_order": "antiferromagnetic"}, "notes_on_the_results": {"notes": ["Every transition is moved up by 2.43 eV, which makes the least direct gap 4.01 eV, as in HSE06. The band gap in HSE06 is 3.98 eV, and without phonons nothing is absorbed between the two.", "The transition across r²SCAN's least direct gap, at the zone-boundary point k = (0.5, 0, 0), is forbidden or nearly so: its Kane energy 2|p|²/m is under 0.01 eV. No transition at that point up to 3.0 eV higher has a mean Kane energy of 1 eV.", "Some polarisation reaches 1 per μm at 4.04 eV, and at 4.35 eV all of them do, a spread of 0.31 eV. The first polarisation lies at 34° from c and the last at 26° from a, 88° apart.", "Up to 11 eV, the mean ε₂, smoothed, has peaks of 1.5 at 4.6 eV, 2.3 at 5.6 eV and 1.5 at 7.0 eV.", "The shift exceeds the gap that it corrects, so the strength of the absorption near the edge is uncertain. Where that absorption is strong, the index is uncertain too, even at long wavelengths. In a magnet one shift for all transitions is crude, and those within an ion's own shell, which colour many such crystals, are missing. Local fields, which are strong in a molecule or a molecular ion, would lower the index most along its bonds, and can halve the birefringence.", "The remaining notes are on the crystal's structure and ground state.", "Without a U, the gap in r²SCAN of a compound with moments on an open d shell can be several times too narrow."]}, "run_times": {"this_property": ["HSE06 single point with band energies (44 atoms, 28 k-points, bands at 10 k-points, spin-polarised): 4.1 min on 32 vCPUs (AMD EPYC).", "r²SCAN single point with independent-particle optics, 2 runs (44 atoms, 96 k-points, spin-polarised): 3.4 min (1 k-point for the optics, 58 empty bands) and 53 min (108 empty bands) on 16 vCPUs (AMD EPYC).", "Together these used 17 vCPU-hours."]}}